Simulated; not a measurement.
{"step": "HCOOH* → HCOO* + H*", "face": "Ru(0001)", "about": "Part of a network of reactions for the thermal atomic layer deposition of Ru on itself. The slab was cut from the crystal at rev-vdW-DF2's lattice (a = 2.711, c = 4.276 Å), and is 6.4 Å thick, with its lowest 50% of atoms held. In rev-vdW-DF2's tests of this slab with Cl, CO and an adatom, a finer k-mesh than the energies' moved an energy of adsorption by up to 0.01 eV (0.5%), a wider cell (where the site was the same) by 0.01 eV (0.6%), and more held layers by 0.07 eV (3.3%), where the percentages are of those energies' mean size.", "method": "Plane-wave PAW DFT in our DFT code. rev-vdW-DF2 made the structures and vibrations, from starts that learned potentials proposed, and r²SCAN+rVV10, optB88-vdW and RPBE are single points on those structures. optB88-vdW is close kin to rev-vdW-DF2, so their agreement shows little, and RPBE has no dispersion, so it binds large fragments too weakly. A star marks what is adsorbed. Each fragment is alone in its cell on a clean face, where a film that grows is crowded and rough. Energies are electronic, with no zero-point energy unless they say so. The slab is Ru64, with its lowest 32 atoms held, in a cell of 1.02 nm² by 25 Å, with a dipole correction. Its k-mesh is 2×2 shifted for structures and 3×3 shifted for energies, which are extrapolated from a Gaussian smearing of 0.2 eV. Each energy had a search for lower electronic states. rev-vdW-DF2's also tested for a magnet, and the other methods have spin only where it found one. Wavenumbers are with the slab held still, so by the reduced mass the stretch of a bond to one of its atoms is too low, by up to about half where that atom is much the lighter. Reactants and products are each at their lowest found, and apart, from runs that aren't among those timed here. Free molecules and solids were relaxed in rev-vdW-DF2 too, in cells and meshes of their own, and each method has one cutoff for them and the slab. Atoms count as bonded within 1.22 times the sum of their covalent radii plus 0.1 Å, and hollows of different stacking aren't told apart.", "search": "The learned potential PET-MAD began 18 scans and 40 guesses with the bonds half made, and refined the lowest, which it also tried at 24 other places. Another learned potential climbed from 32 copies of the lowest tops. DFT tried 3 of the lowest paths, and a lower one may exist. Moves between sites and conformers are taken to be faster than the step. One calculator jumped between all these structures, which is the likely cause of any warning on its trajectory's energy.", "known_errors": ["Against 15 barriers of small molecules on Ru, Rh, Ir and NiAl, derived from measurements (three are those of functionals that match molecular beams, one of them RPBE), the mean absolute error was 0.41 eV (46% of the mean size) in rev-vdW-DF2, 0.50 (55%) in r²SCAN+rVV10, 0.35 (39%) in optB88-vdW and 0.16 (18%) in RPBE. On average rev-vdW-DF2 put the 7 from the gas 0.56 eV (77%) too low, the 5 splittings on the surface 0.29 eV (31%) too low and the 3 recombinations 0.28 eV (22%) too high. In rev-vdW-DF2, 29 differences between them of over 0.2 eV (0.87 on average) were 58% off, and 86% had the right sign. So rev-vdW-DF2 missed our pass mark (0.2 eV and 25%, with differences under 50% off and 85% right in sign). RPBE met it. Trends between faces are barely tested. No measured case had a halogen, a precursor or a large ligand, or was on Mo or a silicide.", "A random 162 steps were searched again on PET-MAD alone, about three times as hard and from another seed. In rev-vdW-DF2 its top was over 0.1 eV lower (about 14% of a typical barrier) in 24, and that much higher in 11. Only 10 of the lower ones were converged saddles that lead to the products, and those were at most 0.5 eV lower.", "As a test of the program alone, VASP made r²SCAN+rVV10 single points on the same structures for 1099 steps of smaller fragments without spin. Its barriers differed from our DFT code's by a mean 0.004 eV (0.6% of their mean size), and by at most 0.03."], "outcome": "The top is a saddle that was converged on DFT's forces, with a negative curvature along its mode. DFT relaxations from its two sides gave the structures before and after it. Those could stop at 0.05 eV/Å, so either may be a shelf and no true minimum.", "top_above_the_reactants_eV": {"rev-vdW-DF2": 0.31, "r²SCAN+rVV10": 0.32, "optB88-vdW": 0.33, "RPBE": 0.39, "range": "0.08 eV, 24% of their mean size (0.02 eV without RPBE)"}, "top_above_the_free_molecule_eV": {"rev-vdW-DF2": -0.53, "r²SCAN+rVV10": -0.7, "optB88-vdW": -0.54, "RPBE": 0.2, "range": "0.90 eV, 183% of their mean size (0.17 eV without RPBE)", "signs": "differ, but only by RPBE's"}, "reaction_energy_eV": {"rev-vdW-DF2": -1.07, "r²SCAN+rVV10": -1.23, "optB88-vdW": -1.06, "RPBE": -0.86, "range": "0.37 eV, 35% of their mean size (0.17 eV without RPBE)", "signs": "agree"}, "rates": {"about": "By transition-state theory, at kT/h over the highest in free energy of the top and the two sides, with no tunnelling, diffusion or count of equivalent paths. Where two fragments meet, a constant is per site, and is to be multiplied by both coverages. The adsorbate's atoms vibrate harmonically on a rigid slab, with imaginary modes and those under 50 cm⁻¹ raised to that, which understates the entropy of what is loosely bound.", "°C": [200, 300, 400], "forward": {"rev-vdW-DF2_zero_point_change_to_the_top_eV": -0.2, "rev-vdW-DF2_prefactor_over_the_top_at_300_°C_per_s": "1.0e+13", "log10_rate_constant_per_s": {"rev-vdW-DF2": [11.7, 12.0, 12.2], "r²SCAN+rVV10": [11.6, 11.9, 12.1], "optB88-vdW": [11.6, 11.9, 12.1], "RPBE": [10.9, 11.4, 11.7], "range": [0.8, 0.6, 0.5], "range_without_RPBE": [0.1, 0.1, 0.1]}}, "backward": {"rev-vdW-DF2_zero_point_change_to_the_top_eV": -0.1, "rev-vdW-DF2_prefactor_over_the_top_at_300_°C_per_s": "6.7e+13", "log10_rate_constant_per_s": {"rev-vdW-DF2": [0.0, 2.5, 4.2], "r²SCAN+rVV10": [-1.8, 1.0, 3.0], "optB88-vdW": [0.0, 2.5, 4.2], "RPBE": [1.5, 3.8, 5.3], "range": [3.3, 2.8, 2.3], "range_without_RPBE": [1.8, 1.5, 1.2]}}, "from_the_gas": {"about": "Of an ideal gas that is trapped at every collision, and then either leaves or takes this step, on 15 sites a nm².", "collisions_per_site_and_s_at_10_Pa": [12000.0, 11000.0, 10000.0], "log10_chance_per_collision": {"rev-vdW-DF2": [0.0, 0.0, 0.0], "r²SCAN+rVV10": [0.0, 0.0, 0.0], "optB88-vdW": [0.0, 0.0, 0.0], "RPBE": [-4.0, -3.8, -3.6], "range": [4.0, 3.8, 3.6], "range_without_RPBE": [0.0, 0.0, 0.0]}}}, "in_rev-vdW-DF2": {"apart": {"HCOOH*": "O to 1 Ru", "H*": "H to 3 Ru", "HCOO*": "O to 1 Ru (×2)"}, "along_the_path": {"before": {"eV_against_the_top_on_the_structures_mesh": -0.31, "parting_O4–H5_Å": 1.02, "bonded": "O to 1 Ru"}, "top": {"eV_against_the_top_on_the_structures_mesh": 0.0, "parting_O4–H5_Å": 1.45, "bonded": "O to 1 Ru; H to 2 Ru"}, "after": {"eV_against_the_top_on_the_structures_mesh": -0.48, "parting_O4–H5_Å": 3.1, "bonded": "O to 3 Ru; H to 3 Ru"}}, "at_the_top": {"bonds_to_the_slab_Å": {"O1–Ru(s)": [2.1], "H5–Ru(s)": [1.95, 1.96]}, "own_bonds_Å": {"O1–C2": 1.27, "C2–H3": 1.11, "C2–O4": 1.26}, "bader_charge_e": -0.45, "bader_charges_e": {"O1": -1.12, "C2": 1.57, "H3": 0.08, "O4": -1.07, "H5": 0.09}, "work_function_eV": {"clean": 5.3, "with_it": 5.06}, "d_band_centre_of_the_bonded_atoms_when_clean_eV": -1.46, "largest_move_of_a_slab_atom_Å": 0.06, "wavenumbers_cm-1": "834i 49 60 95 220 304 316 573 733 788 969 1291 1312 1526 2931", "structure_Å": "O1 0.00 0.00 2.14; C2 -0.81 0.47 3.00; H3 -0.51 0.30 4.06; O4 -1.88 1.09 2.80; H5 -2.06 1.19 1.36; Ru(s) -0.25 0.15 0.05; Ru(s) -1.64 2.54 0.01; Ru(s) -3.02 0.15 0.01"}}, "notes": ["No barrier was sought between the gas and its adsorbed state."], "run_times": ["a search for a fragment's poses with the learned potential PET-MAD (69 atoms): 489 s on 16 vCPUs (AMD EPYC).", "a search for a step's saddles with the learned potential PET-MAD (69 atoms): 1,134 s on 16 vCPUs (AMD EPYC).", "rev-vdW-DF2 search for a saddle and its ends in our DFT code, with the learned potential PET-MAD choosing the steps, 2 runs (69 atoms): 537 to 656 s each on 16 vCPUs (AMD EPYC).", "rev-vdW-DF2 relaxation of a slab in our DFT code (64 atoms): 29 s on 16 vCPUs (AMD EPYC).", "rev-vdW-DF2 single point on a slab in our DFT code, with a search for lower electronic states, 3 runs (64 to 69 atoms): 18 to 343 s each on 16 vCPUs (AMD EPYC).", "r²SCAN+rVV10 single point on a slab in our DFT code, with a search for lower electronic states, 2 runs (64 to 69 atoms): 115 to 185 s each on 16 vCPUs (AMD EPYC).", "optB88-vdW single point on a slab in our DFT code, with a search for lower electronic states, 2 runs (64 to 69 atoms): 35 to 57 s each on 16 vCPUs (AMD EPYC).", "RPBE single point on a slab in our DFT code, with a search for lower electronic states, 2 runs (64 to 69 atoms): 31 to 61 s each on 16 vCPUs (AMD EPYC).", "searches for saddles and their ends with a learned potential, and not DFT (69 atoms): 15 s on one shared H100.", "rev-vdW-DF2 force constants of an adsorbate by finite differences in our DFT code (69 atoms): 459 s on 16 vCPUs (AMD EPYC)."]}